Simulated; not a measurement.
{"formula": "CdS", "space_group": "P6_3mc", "property": "the gap in a hybrid made for molecules, with unscreened exchange at long range", "method": {"name": "a long-range corrected hybrid, starting from the crystal as relaxed in r²SCAN+rVV10", "program": "dft", "settings": {"hybrid": "LC-wPBE"}, "run_in": "LC-ωPBE", "as_run": ["The DFT code calculated the crystal as relaxed in r²SCAN+rVV10, with no atom moved, in LC-ωPBE, which has no exact exchange at short range and 100% at long range, on PBE."], "in_general": "CAM-B3LYP (Yanai et al., 2004) and LC-ωPBE (Vydrov and Scuseria, 2006) lack a crystal's screening. Spin–orbit coupling and zero-point motion are left out. Allowing for those, in our tests CAM-B3LYP's gaps were 1 to 3 eV too wide in semiconductors and main-group oxides, and LC-ωPBE's 4 to 5, reaching 5 and 7 with partly filled d shells. CAM-B3LYP was within about 1 eV in alkali halides and alkaline-earth fluorides. The DFT code gives the levels and the moments. Our own scripts find the band edges, taking levels between the k-mesh's points from a like hybrid of shorter range."}, "notes": ["The DFT code calculated the crystal as relaxed in r²SCAN+rVV10, with no atom moved, in LC-ωPBE, which has no exact exchange at short range and 100% at long range, on PBE."], "values": {"band_gap_by_LC-ωPBE_in_eV": 7.07}, "structure": {"cell": {"a": 4.146, "c": 6.731}, "sites": [["Cd", "2b", "1/3", "2/3", 0], ["S", "2b", "1/3", "2/3", 0.3773]], "relaxed_in": "r²SCAN+rVV10", "starting_structure": "a measured one from the Crystallography Open Database"}, "notes_on_the_results": {"notes": ["Band gap (LC-ωPBE): 7.07 eV, direct, at Γ. r²SCAN+rVV10's own gap is 1.61 eV, and direct."]}, "run_times": {"this_calculation": ["LC-ωPBE single point (4 atoms, 144 k-points): 40 s on 16 vCPUs (Intel Xeon)."]}}